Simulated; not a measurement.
{"formula": "Ba2GaSn6", "space_group": "Fm-3m", "property": "orbital make-up of the electronic states", "method": {"name": "r²SCAN, with Löwdin's projections of the states", "program": "our DFT code", "known_error": "In our tests on 61 crystals, our DFT code and VASP agreed within 0.05 eV on a centre and 1 point on a share nine times in ten, but another choice of orbitals often changes a share by 10 to 60% of itself, and typically moves a centre by 0.1 eV, or by 0.3 for an early metal's d and 0.7 for a metal's p."}, "notes": ["Our DFT code projects the states on free atoms' orbitals, made orthogonal by Löwdin's method, and our own script averages over energy, so counts and shares are approximate.", "A shell's centre is the mean energy of the middle 80% of its filled states, over all its element's atoms, and its marks are the means around their 10% and 90% points. Its count includes its share of the bonds, so a formally empty shell has one too.", "Energies are from the Fermi level, and states are counted down to −17 eV. A shell may have gaps between its marks, so its centre is a mean and needn't be a level. Weight in a distant band can pull a mark far out, and the centre too.", "Densities of states are of both spins, and are converged to about 5%, except beside narrow peaks and in dips. Those at the Fermi level are averaged over about 0.1 eV, so beside a steep edge they take in its tail.", "The rest of the states lies in shells that aren't named, such as most elements' outer s, or in no orbital, as between the atoms. Most metals' empty p shells aren't projected on, so their neighbours' counts and shares take in part of that weight.", "The empty d shell of Ba is projected on for the shares, and not for the counts.", "The d shell of Ba is wide enough to take in part of the neighbours' states, so its weight at the Fermi level can be too high.", "These states are calculated without spin–orbit coupling, which would split Ba 5p and Sn 5p.", "The remaining notes are on the crystal's structure and ground state.", "r²SCAN puts grey tin, the reference for Sn, about 0.1 eV per atom too far below white tin, the metal (against the real difference in Mehl et al., arXiv:2010.07168). So a metal's formation energy can be about 0.1 eV too high for each Sn atom, as our fit to measured intermetallics also finds, with a wide scatter. That changes its energy above the hull only where elemental Sn is a competing phase."], "values": {"filled_shells": {"Ba 5p": {"electrons_per_atom": 6.0, "centre_eV": -14.0, "lower_mark_eV": -14.1, "upper_mark_eV": -13.6}, "Ga 4s": {"electrons_per_atom": 1.5, "centre_eV": -5.25, "lower_mark_eV": -8.6, "upper_mark_eV": -0.5}, "Ga 4p": {"electrons_per_atom": 1.9, "centre_eV": -4.13, "lower_mark_eV": -7.9, "upper_mark_eV": -1.5}, "Sn 5s": {"electrons_per_atom": 1.6, "centre_eV": -6.94, "lower_mark_eV": -9.8, "upper_mark_eV": -2.8}, "Sn 5p": {"electrons_per_atom": 2.7, "centre_eV": -2.64, "lower_mark_eV": -7.8, "upper_mark_eV": -0.5}}, "states_at_the_fermi_level_per_eV_per_atom": 0.4, "mean_states_per_eV_per_atom_in_ranges_from_the_fermi_level": {"−1.5 to 0 eV": 0.47, "−0.3 to 0 eV": 0.48, "0 to 0.3 eV": 0.4, "0 to 1.5 eV": 0.5}, "shares_at_the_fermi_level_percent": {"Sn 5p": 60, "Ba 5d": 16, "Ga 4s": 11, "Sn 5s": 7, "Ga 4p": 1, "the rest": 5}, "states_at_the_fermi_level_per_eV_per_atom_of_its_element": {"Ba 5d": 0.29, "Ga 4s": 0.41, "Ga 4p": 0.027, "Sn 5s": 0.04, "Sn 5p": 0.36}}, "structure": {"cell": {"a": 10.397}, "sites": [["Ba", "8c", 0.25, 0.25, 0.25], ["Ga", "4a", 0, 0, 0], ["Sn", "24e", 0.2872, 0, 0]], "relaxed_in": "r²SCAN", "starting_structure": "a calculated one from the Alexandria database"}, "ground_state": {"method": "r²SCAN", "program": "our DFT code", "energy_above_hull_meV_per_atom": 125, "magnetic_order": "none"}, "notes_on_the_results": {"notes": ["Within 1.5 eV of the Fermi level the density of states, per eV and atom and averaged over about 0.1 eV, is highest (0.83) at −0.75 eV. It stays above half of that from −0.97 to −0.03 eV. Within 1.5 eV of the Fermi level it is lowest (0.26) at −1.40 eV."]}, "run_times": {"this_property": ["Our DFT code, r²SCAN single point with density of states, 2 runs (9 atoms, 6×6×6 k-mesh, 11×11×11 k-mesh for the density of states): 30 to 44 s each on 4 vCPUs (AMD EPYC).", "Of these, the runs added for the analysis of the shells (methods run: r²SCAN) used 2.9 vCPU-minutes.", "Of these, the runs added for the analysis of the Fermi level (methods run: r²SCAN) used 2.0 vCPU-minutes.", "A calculation may also rest on runs that weren't added for it."]}}